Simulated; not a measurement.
{"material": "amorphous Ta₄₈Si₂₃Hf₂₀Al₉ oxide", "family": "amorphous high-κ oxides", "design": {"base": "Ta", "second": "Si", "second_percent": 23, "third": "Hf", "third_percent": 20, "fourth": "Al", "fourth_percent": 9, "nitrogen": 0}, "nominal_atomic_percent": {"Al": 2.82, "Hf": 6.26, "O": 68.7, "Si": 7.2, "Ta": 15.02}, "method": "One cell of this glass, which learned potentials quenched from the melt and DFT then relaxed. One cell's values scatter about the glass's. Springs kept the hot anions from pairing. So fast a quench leaves more disorder than a real glass has, and the composition may really crystallise or unmix. VASP then calculated the cells in r²SCAN+rVV10 at one k-point, without spin. A cell counts as relaxed if no force is over 0.15 eV/Å. A learned potential proposes how the ions follow a strain or a field, and directions in which it slides are pinned. That can leave one cell's modulus a fifth too high. The moduli are Voigt's averages, an upper bound. Neighbours are counted within 1.32 times the cation's usual distance to its three nearest anions, and their means are over the cations. The mean bond length averages each kind of bond's median. The formation energy is from the elements' crystals and molecules, whose runs had their own cutoff and k-meshes, with no correction. The electrons' responses are plain r²SCAN's. The spectrum is of independent electrons on a finer mesh, with the empty bands raised by HSE06's shift. Tauc's line is fitted where α is 30,000 to 200,000 per cm, and no gap is given where it ends well below the cells' lowest transitions. The index is at 633 nm, from ε∞ in a finite field, with that spectrum's dispersion.", "check_against_measurements": {"summary": "Against measurements on dense films and bulk glasses of oxides and oxynitrides, this method's mean error, and its root-mean-square error in a change, were: density 1% low and 5% (45 cases); Young's modulus 18% low and 21% (29 cases); index 1% high and 3% (34 cases); dielectric constant κ 3% low and 37% (76 cases); Tauc gap 13% low and 23% (31 cases, and 1 with no value). Over amorphous materials of all sorts, they were 1% high and 2% for 50 bond lengths, and 1% high and 13% for 53 coordination numbers. No formation energy or thermal conductivity was compared.", "properties": {"density": {"bar": "met", "least_change_taken_as_resolved": "12%"}, "Young's modulus": {"bar": "missed, with an error in a change of 21% (23% among films), against a bar of 11% and 64% for predicting no change", "least_change_taken_as_resolved": "26%"}, "refractive index": {"bar": "missed, with an error in a change of 4.1% among films, against a bar of 3.5% and 19% for predicting no change", "least_change_taken_as_resolved": "7%"}, "dielectric constant κ": {"bar": "missed, with an error in a change of 37% (45% among films), against a bar of 15% and 90% for predicting no change", "least_change_taken_as_resolved": "57%"}, "Tauc gap": {"bar": "missed, with an error in a change of 23%, against a bar of 9% and 39% for predicting no change", "least_change_taken_as_resolved": "26%"}, "mean bond length": {"bar": "missed, with an error in a change of 2.7% among films, against a bar of 2% and 22% for predicting no change", "least_change_taken_as_resolved": "4%"}, "mean coordination number": {"bar": "missed, with an error in a change of 13% (15% among films), against a bar of 10% and 69% for predicting no change", "least_change_taken_as_resolved": "17%"}}}, "atoms_in_the_cell": {"Al": 3, "Hf": 6, "O": 68, "Si": 7, "Ta": 15}, "density_g_per_cm3": 6.205, "youngs_modulus_gpa": 78.264, "mean_coordination": 5.226, "mean_bond_length_angstrom": 1.909, "formation_energy_ev_per_atom": -3.118, "static_dielectric_constant": 11.648, "refractive_index": 1.89, "tauc_gap_ev": 4.92, "bulk_modulus_gpa": 54.292, "shear_modulus_gpa": 31.064, "electronic_dielectric_constant": 3.463, "hse06_gap_between_levels_at_gamma_ev": 5.118, "failures": [], "structure_from_the_learned_potential": {"cubic_cell_side_angstrom": 11.194, "positions_angstrom": {"Al": [[5.93, 7.152, 6.418], [0.187, 1.11, 8.339], [0.119, 4.139, 5.324]], "Hf": [[4.045, 3.067, 1.324], [6.291, 6.583, 0.669], [5.982, 4.206, 4.459], [8.879, 2.655, 6.716], [9.576, 6.156, 7.165], [8.419, 8.376, 10.137]], "O": [[8.34, 10.174, 8.479], [0.413, 9.525, 8.502], [10.681, 2.76, 8.425], [4.292, 0.085, 3.652], [6.728, 10.704, 4.66], [7.838, 0.776, 2.509], [11.095, 4.284, 3.616], [5.229, 6.296, 7.781], [7.404, 1.517, 7.73], [2.886, 5.158, 7.6], [5.495, 5.82, 10.129], [0.864, 6.816, 0.872], [0.275, 8.639, 3.002], [9.3, 4.032, 10.273], [4.12, 1.684, 8.473], [3.03, 9.82, 5.591], [1.357, 9.328, 11.09], [0.385, 0.414, 9.911], [0.344, 9.775, 5.933], [8.001, 6.4, 9.67], [2.705, 4.623, 1.616], [5.706, 2.111, 0.553], [4.936, 8.68, 3.821], [9.587, 5.106, 1.459], [7.854, 7.722, 0.746], [8.886, 9.792, 5.72], [5.375, 6.1, 2.402], [3.523, 3.818, 10.488], [8.566, 2.661, 1.063], [9.459, 7.964, 8.372], [6.446, 8.661, 9.793], [1.466, 0.52, 7.138], [5.542, 8.823, 6.328], [5.07, 0.626, 6.322], [10.763, 5.416, 8.539], [5.017, 3.417, 2.978], [1.828, 0.807, 4.163], [10.13, 0.46, 7.217], [9.551, 6.926, 3.831], [9.629, 4.547, 5.794], [2.83, 6.305, 10.126], [0.037, 2.443, 5.751], [2.087, 7.666, 7.14], [5.573, 3.853, 8.449], [5.686, 6.158, 4.956], [7.826, 4.404, 3.643], [3.149, 6.447, 5.1], [0.682, 4.127, 10.51], [2.85, 7.467, 2.428], [6.618, 10.585, 0.757], [8.274, 4.317, 7.914], [3.405, 10.208, 8.256], [4.477, 3.376, 5.797], [7.988, 0.902, 10.201], [2.331, 10.208, 2.248], [4.848, 8.2, 0.737], [8.751, 9.385, 3.262], [4.004, 10.916, 10.559], [7.54, 6.576, 6.982], [10.003, 9.497, 10.661], [6.924, 3.172, 5.983], [7.156, 4.773, 0.604], [10.457, 11.018, 4.139], [2.958, 1.568, 1.876], [10.218, 7.766, 6.102], [5.889, 11.024, 9.006], [0.901, 5.489, 6.024], [8.725, 1.588, 5.067]], "Si": [[4.259, 0.19, 9.005], [7.445, 0.301, 8.799], [2.889, 0.368, 2.953], [2.289, 6.177, 6.46], [8.623, 4.176, 0.518], [10.656, 4.078, 9.421], [0.239, 10.011, 10.131]], "Ta": [[9.864, 9.521, 7.307], [7.306, 1.271, 0.754], [10.096, 8.755, 4.33], [4.987, 10.26, 5.19], [4.002, 5.054, 9.156], [8.399, 0.018, 4.085], [5.377, 2.38, 7.016], [2.053, 9.568, 7.11], [0.474, 0.631, 5.405], [9.479, 5.156, 3.317], [4.276, 7.033, 3.617], [6.886, 5.459, 8.538], [1.546, 8.571, 1.662], [5.399, 9.641, 10.971], [1.804, 5.373, 0.195]]}}, "structure_relaxed_by_dft": {"cubic_cell_side_angstrom": 11.129, "positions_angstrom": {"Al": [[5.935, 7.137, 6.394], [0.213, 1.117, 8.281], [0.192, 4.135, 5.318]], "Hf": [[3.989, 3.022, 1.315], [6.261, 6.549, 0.683], [5.973, 4.169, 4.384], [8.916, 2.63, 6.672], [9.584, 6.095, 7.127], [8.411, 8.308, 10.111]], "O": [[8.28, 10.058, 8.441], [0.378, 9.5, 8.448], [10.54, 2.705, 8.44], [4.122, 0.14, 3.671], [6.667, 10.894, 4.752], [7.713, 0.806, 2.516], [0.013, 4.216, 3.604], [5.219, 6.294, 7.761], [7.38, 1.466, 7.632], [2.875, 5.179, 7.511], [5.502, 5.757, 10.075], [0.903, 6.749, 0.82], [0.219, 8.407, 2.973], [9.189, 4.025, 10.226], [4.154, 1.745, 8.473], [3.0, 9.726, 5.496], [1.396, 9.255, 10.996], [0.458, 0.44, 9.858], [0.266, 9.768, 5.867], [8.025, 6.326, 9.635], [2.757, 4.638, 1.633], [5.648, 2.103, 0.475], [5.02, 8.701, 3.74], [9.594, 5.037, 1.482], [7.854, 7.649, 0.775], [8.805, 9.751, 5.685], [5.356, 6.033, 2.429], [3.464, 3.827, 10.417], [8.541, 2.614, 1.073], [9.471, 7.866, 8.357], [6.431, 8.542, 9.747], [1.381, 0.517, 7.012], [5.522, 8.801, 6.275], [4.923, 0.625, 6.331], [10.745, 5.341, 8.511], [5.015, 3.321, 2.937], [1.579, 0.877, 4.155], [10.028, 0.461, 7.231], [9.407, 6.833, 3.821], [9.581, 4.529, 5.671], [2.846, 6.299, 10.02], [0.092, 2.531, 5.95], [2.016, 7.706, 7.126], [5.605, 3.833, 8.371], [5.681, 6.133, 4.948], [7.808, 4.275, 3.566], [3.124, 6.495, 5.081], [0.66, 4.037, 10.505], [2.863, 7.472, 2.438], [6.606, 10.497, 0.726], [8.275, 4.282, 7.804], [3.349, 10.226, 8.2], [4.535, 3.412, 5.764], [7.968, 0.907, 10.111], [2.153, 10.181, 2.298], [4.804, 8.136, 0.736], [8.504, 9.252, 3.271], [3.973, 10.887, 10.523], [7.537, 6.556, 6.957], [9.962, 9.488, 10.628], [6.987, 2.998, 5.805], [7.111, 4.743, 0.671], [10.383, 10.726, 3.892], [2.821, 1.598, 1.894], [10.141, 7.735, 6.058], [5.85, 10.922, 8.957], [0.823, 5.575, 6.021], [9.219, 1.42, 5.001]], "Si": [[4.23, 0.235, 8.971], [7.407, 0.273, 8.736], [2.687, 0.42, 2.999], [2.242, 6.243, 6.429], [8.578, 4.147, 0.569], [10.57, 4.025, 9.419], [0.27, 9.978, 10.08]], "Ta": [[9.798, 9.436, 7.272], [7.248, 1.273, 0.72], [9.982, 8.657, 4.275], [4.922, 10.228, 5.131], [3.988, 5.059, 9.065], [8.336, 11.065, 4.002], [5.414, 2.351, 6.959], [2.003, 9.629, 7.023], [0.124, 0.672, 5.326], [9.473, 5.049, 3.355], [4.301, 7.047, 3.621], [6.881, 5.427, 8.498], [1.52, 8.499, 1.651], [5.359, 9.574, 10.882], [1.846, 5.295, 0.163]]}}, "run_times": ["melt and quench on the learned potential PET-MAD-S 1.6 (with VASP's single points, to correct its pressure), 6 runs (99 to 103 atoms): 3,544 to 5,161 s each on 4 vCPUs (Intel Xeon).", "r²SCAN+rVV10 relaxation in VASP, 6 runs (99 to 103 atoms): 296 to 1,775 s each on 16 vCPUs (AMD EPYC, Intel Xeon).", "r²SCAN response to a field in VASP, 4 runs (99 to 102 atoms): 954 to 1,862 s each on 16 vCPUs (AMD EPYC, Intel Xeon).", "r²SCAN+rVV10 force constants in VASP, 4 runs (99 to 102 atoms): 458 to 852 s each on 16 vCPUs (AMD EPYC, Intel Xeon).", "r²SCAN+rVV10 elastic constants in VASP, 6 runs (99 to 103 atoms): 681 to 1,559 s each on 16 vCPUs (AMD EPYC, Intel Xeon).", "HSE06 levels in VASP, 4 runs (99 to 102 atoms): 115 to 239 s each on 16 vCPUs (AMD EPYC, Intel Xeon).", "r²SCAN optical spectrum in VASP, 4 runs (99 to 102 atoms): 437 to 1,043 s each on 16 vCPUs (AMD EPYC, Intel Xeon)."]}